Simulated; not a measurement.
{"formula": "ZnO", "space_group": "P6_3mc", "property": "sound speeds, the Debye temperature, and rough estimates of the thermal conductivity", "method": {"name": "Christoffel's equation for sound, starting from the crystal as relaxed in vdW-DF-cx", "program": "VASP 6.6.1", "run_in": "vdW-DF-cx", "by_quantity": ["Debye temperature, longitudinal speed of sound, transverse speed of sound: vdW-DF-cx, from the elastic constants"], "in_general": "The elastic constants, from strained cells in the ground state's own method, give the speeds and the Debye temperature. Cahill's model gives the conductivity of a glass, and Slack's formula a rough one for the crystal, with no scattering calculated and the anharmonicity guessed from Poisson's ratio. In our test on 51 measured crystals, with r²SCAN's elastic constants, Slack's was typically off by a factor of 2.6, either way. The ground state's own program gives the stresses. Our own scripts fit the elastic constants to them, and apply the published formulas."}, "values": {"longitudinal_sound_speed_of_a_polycrystal_in_km/s": 5.82, "shear_sound_speed_of_a_polycrystal_in_km/s": 2.61, "Debye_mean_of_the_sound_speeds_in_km/s": 2.94, "highest_sound_speed_in_any_direction_in_km/s": 6.08, "lowest_sound_speed_in_any_direction_in_km/s": 2.46, "acoustic_impedance_of_a_polycrystal_in_MRayl": 33.1, "Debye_temperature_from_the_elastic_constants_in_K": 384, "least_lattice_thermal_conductivity_at_300_K_by_Cahill's_model_in_W/(m_K)": 1.02, "lattice_thermal_conductivity_at_300_K_by_Slack's_formula_in_W/(m_K)": 3.7}, "structure": {"cell": {"a": 3.238, "c": 5.233}, "sites": [["Zn", "2b", "1/3", "2/3", 0], ["O", "2b", "1/3", "2/3", 0.3786]], "relaxed_in": "vdW-DF-cx", "starting_structure": "a measured one from the Crystallography Open Database"}, "notes_on_the_results": {"notes": ["Sound, from the elastic constants by VASP's vdW-DF-cx: in a polycrystal 5.82 km/s lengthwise and 2.61 in shear, from a bulk modulus of 141 GPa, a shear modulus of 38.8 GPa and a density of 5.69 g/cm³. Its acoustic impedance is 33.1 MRayl.", "The three waves' speeds in km/s are 5.87, 2.57 and 2.46 along a; 6.08, 2.46 and 2.46 along c. Over all directions they range from 2.46 to 6.08.", "Debye temperature: 384 K, from a mean speed of 2.94 km/s, which is over the single crystal's directions and weights the slowest waves most.", "Cahill's model gives 1.02 W/(m K) at 300 K for the conductivity that its lattice would have as a glass, which is roughly the least that it could have.", "Slack's formula gives 3.7 W/(m K) at 300 K, for 4 atoms in the primitive cell and a Grüneisen parameter of 2.35, which is only guessed from Poisson's ratio, 0.37. No scattering of phonons was calculated."]}, "run_times": {"this_calculation": ["The learned potential PET-OMat, finite-difference Hessian to precondition DFT's relaxation, 4 runs (4 atoms): 7 to 8 s each on 4 vCPUs (AMD EPYC), summing to 31 s.", "VASP, vdW-DF-cx relaxation in a fixed cell for the elastic constants, 4 runs (4 atoms, 1,352 k-points, 3 steps): 51 s to 2.9 min each on 16 vCPUs (AMD EPYC), summing to 7.1 min.", "Together these used 1.9 vCPU-hours."]}}